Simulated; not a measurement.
{"formula": "CsYZnSe3", "space_group": "Cmcm", "property": "relaxed structure and ground state", "method": {"name": "r²SCAN+D4", "program": "dft", "in_general": "The crystal is relaxed with density functional theory in a plane-wave PAW code, using r²SCAN+D4, with spin. That is r²SCAN, a meta-GGA functional, with the D4 correction for dispersion forces. DFT starts from a learned potential's guess (PET-MAD or PET-OMat) where that lies near the starting structure, and from the starting structure too where the guess goes far. A few collinear magnetic orders are tried wherever a moment survives, and the relaxation keeps the starting symmetry unless such an order lowers it. All this is at 0 K, for perfectly ordered crystals, without zero-point energy, spin–orbit coupling or a Hubbard U. D4 adds an attraction between pairs of atoms, whose strength goes by their elements, their numbers of neighbours and their estimated charges, and a term for triples. For many elements the pairs' strength can change abruptly with the number of neighbours, which put steps of up to 40 meV per atom in the energies of their measured crystals as we scaled the cells. Such steps turned up with Be, Na, Mg, K, Ca, Cr, Mn, Fe, Co, Ni, Rb, Sr, Tc, Ru, Pd, In, Sn, Cs, Ba, Eu, Re, Os, Tl and Pb, though seldom with some of them. Smaller ones, of up to about 7 meV per atom, also turned up with some of the other elements, most often Mo and W."}, "notes": ["The dispersion term of r²SCAN+D4 can change abruptly with an atom's number of neighbours. As we scaled measured crystals' cells, this put steps of up to 5 meV per atom in the energies of some with Cs. We didn't check this crystal or its elements' references for such a step. One could make its cell and energy wrong."], "values": {"volume_Å3_per_atom": 30.04, "density_g_per_cm3": 4.83, "formation_energy_eV_per_atom": -1.657, "band_gap_eV": 2.62, "least_direct_gap_eV": 2.64, "magnetic_order": "none"}, "structure": {"cell": {"a": 4.139, "b": 15.928, "c": 10.936}, "sites": [["Cs", "4c", 0, 0.2585, 0.25], ["Y", "4a", 0, 0, 0], ["Zn", "4c", 0, 0.5398, 0.25], ["Se", "4c", 0, 0.9459, 0.25], ["Se", "8f", 0, 0.3822, 0.5594]], "relaxed_in": "r²SCAN+D4", "starting_structure": "a measured one from the Crystallography Open Database", "before_relaxation": {"space_group": "Cmcm", "cell": {"a": 4.141, "b": 15.814, "c": 10.928}, "sites": [["Cs", "4c", 0, 0.259, 0.25], ["Y", "4a", 0, 0, 0], ["Zn", "4c", 0, 0.5406, 0.25], ["Se", "4c", 0, 0.9456, 0.25], ["Se", "8f", 0, 0.3813, 0.5578]]}}, "measured": ["Measured at 153 K: a = 4.141 Å, b = 15.814 Å and c = 10.928 Å (Mitchell et al., Inorganic Chemistry, 2002; COD 4317677). The relaxed volume is 0.8% larger. In the measured cell, the relaxed fractional coordinates put every atom within 0.03 Å of its measured place."], "notes_on_the_results": {"notes": ["Relaxed CsYZnSe₃: space group Cmcm, 12 atoms in the primitive cell, 30.04 Å³ per atom, 4.83 g/cm³", "Neighbours: Cs has 8 Se (2 at 3.63, 4 at 3.69 and 2 at 3.92 Å). Y has 6 Se at 2.87 Å [YSe₆ octahedron]. Zn has 4 Se (2 at 2.43 and 2 at 2.55 Å) [ZnSe₄ tetrahedron, angles 107 to 118°]. Se1 has 2 Zn at 2.55 Å (108° apart), 2 Y at 2.87 Å and 2 Cs at 3.63 Å. Se2 has 1 Zn at 2.43 Å, 2 Y at 2.87 Å and 3 Cs (2 at 3.69 and 1 at 3.92 Å). The shortest Y–Zn distance is 3.49 Å.", "Formation energy: −1.657 eV per atom, from bcc Cs (space group Im-3m), hcp Y (space group P6_3/mmc, ferromagnetic in r²SCAN+D4, unlike the real metal; the moments lower it by about 40 meV per atom), hcp Zn (space group P6_3/mmc) and trigonal Se (space group P3_121).", "Magnetism: no moments survive from a start with parallel spins.", "Band gap (r²SCAN+D4): 2.62 eV, indirect, from Γ to the zone-boundary point k = (0, 1, 0). The least direct gap is 2.64 eV, at Γ. Here k is in the reciprocal axes of the conventional cell."]}, "run_times": {"this_calculation": ["r²SCAN+D4 single point, 2 runs (12 atoms): 14 s (120 k-points) and 51 s (48 k-points, spin-polarised) on 4 vCPUs (Intel Xeon).", "r²SCAN+D4 relaxation (12 atoms, 48 k-points, 6 steps): 23 s on 4 vCPUs (Intel Xeon).", "r²SCAN+D4 single point with band energies (12 atoms, 48 k-points, bands at 49 k-points): 9 s on 16 vCPUs (Intel Xeon).", "r²SCAN+D4 single point with band energies (12 atoms, 48 k-points, bands at 8 k-points): 8 s on 4 vCPUs (AMD EPYC).", "Together these used 8.8 vCPU-minutes."]}}